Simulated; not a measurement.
{"molecule": "InCl(OtBu)", "what": "The cross section and rate for the ionisation of (tert-butoxo)chloroindium by electrons, with its polarisability, in the gas", "formula": "C4H9ClInO", "ligands": {"OtBu": "tert-butoxo"}, "about": "Each species is calculated as one molecule in vacuum, in its lowest form found. Molecules are chosen to fill series, and some have never been made.", "series": ["The ions of MCl(OtBu), in the gas", "The ions of In(OtBu)X, in the gas", "The ions of InClX, in the gas"], "method": {"structure": "The lowest form found of the neutral, a doublet, from starts that the learned potential OrbMol-v2 proposed. It was relaxed in ωB97X-D3(BJ), in PySCF.", "cross_section": "The binary-encounter-Bethe (BEB) model of Kim and Rudd (Phys. Rev. A 50, 3954), a formula with no fitted constant, on the binding and kinetic energies of Hartree–Fock orbitals from PySCF 2.15.1. Those are in def2-TZVP. The level with the largest share (98%) of the orbital that ωB97X-D3(BJ)'s ion lacks is moved to ωB97M-V's vertical ionisation energy, as is any that lies above that, and the others keep Hartree–Fock's energies, which are often too deep. The rates depend strongly on those levels, so they're rougher than the peak. It's the total over all the ions that a collision gives, but leaves out excitation followed by autoionisation. Orbitals of like energies are listed together. Atoms beyond Ne have that basis uncontracted, and SBKJC core potentials, after Huo and Kim (Chem. Phys. Lett. 319, 576). Ionisation from those cores is left out.", "on_G₀W₀'s_levels": "The same sum, on ωB97X-D3(BJ)'s orbitals in that basis, with their binding energies from PySCF's G₀W₀ (density-fitted, by analytic continuation), and with no level moved. Each estimates a band of the photoelectron spectrum, without spin–orbit coupling, though beyond about 20 eV a real band often breaks up into satellites. Levels that DFT puts deeper than 40 eV only keep DFT's energies, and are marked so. A level's make-up is Löwdin's, in the free atoms' orbitals. Each spin has levels of its own, which only roughly stand for the ion's multiplets.", "dipole_and_polarisability": "ωB97M-V without its VV10 term, in PySCF, with all electrons in x2c-TZVPPall and diffuse functions. The polarisability is the electronic part alone, from the dipole in small static fields."}, "checks_against_measurements": ["On 13 measured peak cross sections of main-group molecules (etchants, CO2 and halides of Si, Ga, Ge and Sn), BEB on Hartree–Fock's levels is off by a mean of 1.54 Å² (20.6%), and it misses the limits that were set beforehand (20% in values, 50% in their differences, and 85% of those with the right sign). Its mean signed error is -9.8%, and its largest is 3.71 Å². Its differences between related molecules are 38% off, and 10 of the 11 that are clearly not zero have the right sign. On those 13, BEB on G₀W₀'s levels is off by 22.7%, and misses the limits too. On 7 more (alcohols, oxides of nitrogen and C2H2), which are too few to judge, the two are off by 12.5% and 20.6%, or 16.1% and 19.5% with a rough value for SiMe4.", "The rates, and the cross sections away from the peak, aren't checked.", "On 240 measured photoelectron bands up to 20 eV, of 50 small closed-shell molecules with no metal (matched in order), G₀W₀ is off by a mean of 0.24 eV (1.6%) and at most 1.0 eV, which passes the limit of 3% that was set beforehand. On 58 measured first bands of closed shells, many with heavy atoms, G₀W₀ is off by a mean of 0.15 eV (1.3%) and at most 0.5 eV, which passes the limit of 3% that was set beforehand. Radicals' aren't checked.", "On 16 measured polarisabilities (of hydrides, halides, three metallocenes and OsO4), ωB97M-V is off by a mean of 0.31 Å³ (3.6%), which passes the limit of 6% that was set beforehand, as do its trends. It had no case like this one, so this counts as unchecked."], "vertical_ionisation_energy_eV": {"ωB97M-V": 8.38, "PBE0-D3(BJ)": 8.26, "r²SCAN-D4": 8.2, "B2GP-PLYP-D3(BJ)": 8.24, "CCSD(T)": 8.26}, "Hartree–Fock_orbitals_[binding_eV,kinetic_eV,electrons]": [[9.1, 28.0, 1, "moved to the ionisation energy"], [11.1, 48.5, 1], [11.5, 51.6, 2], [12.0, 23.6, 3], [12.1, 27.2, 1], [12.1, 40.3, 1], [13.0, 31.8, 1], [13.6, 36.3, 4], [13.7, 39.6, 1], [14.1, 28.6, 2], [14.3, 33.7, 1], [14.6, 28.0, 1], [15.2, 28.8, 4], [16.9, 30.6, 5], [17.3, 34.9, 1], [20.4, 42.5, 2], [25.5, 35.0, 4], [27.4, 59.1, 1], [27.7, 66.3, 1], [28.1, 80.9, 2], [28.8, 121.7, 6], [29.5, 78.9, 4], [35.7, 67.4, 2], [98.3, 89.6, 6], [145.5, 59.7, 2], [305.7, 435.9, 8], [558.5, 794.5, 2]], "BEB_cross_section_Å²": {"10 eV": 0.181, "12 eV": 0.471, "15 eV": 2.12, "20 eV": 6.12, "30 eV": 11.9, "50 eV": 17.2, "70 eV": 18.5, "100 eV": 18.2, "200 eV": 14.8, "500 eV": 8.89, "1000 eV": 5.46}, "its_peak": {"eV": 78, "Å²": 18.5}, "BEB_rate_coefficient_for_Maxwellian_electrons_m³_per_s": {"kT = 2 eV": {"value": 3.9e-16, "with_the_methods'_highest_and_lowest_ionisation_energies": [3.9e-16, 4.1e-16]}, "kT = 3 eV": {"value": 3.2e-15, "with_the_methods'_highest_and_lowest_ionisation_energies": [3.2e-15, 3.3e-15]}, "kT = 5 eV": {"value": 2.2e-14, "with_the_methods'_highest_and_lowest_ionisation_energies": [2.2e-14, 2.2e-14]}, "kT = 10 eV": {"value": 1.2e-13, "with_the_methods'_highest_and_lowest_ionisation_energies": [1.2e-13, 1.2e-13]}}, "on_G₀W₀'s_levels": {"G₀W₀_levels_[binding_eV,kinetic_eV,electrons,make-up]": [[8.5, 33.7, 1, "39% In 5s"], [10.0, 56.2, 2, "65% O 2p, 20% C 2p"], [10.1, 48.9, 1, "48% O 2p"], [10.9, 45.3, 1, "35% O 2p, 27% C 2p"], [11.2, 24.1, 4, "91% Cl 3p"], [12.3, 35.7, 1, "44% Cl 3p"], [12.6, 36.9, 4, "55% C 2p, 28% H 1s"], [12.7, 38.5, 1, "32% Cl 3p, 23% C 2p"], [13.4, 29.7, 3, "51% C 2p, 35% H 1s"], [13.8, 28.0, 1, "38% C 2p, 22% H 1s"], [14.3, 28.8, 4, "52% C 2p, 30% H 1s"], [15.6, 29.7, 4, "62% C 2p, 23% H 1s"], [15.9, 34.6, 2, "49% C 2p"], [18.3, 44.4, 2, "26% C 2p, 23% C 2s"], [22.6, 36.0, 4, "47% C 2s, 32% H 1s"], [23.7, 80.1, 2, "55% In 4d, 32% Cl 3s"], [24.4, 100.0, 2, "70% In 4d"], [25.1, 120.1, 6, "98% In 4d"], [25.2, 59.5, 1, "45% In 4d, 44% Cl 3s"], [25.3, 55.5, 1, "49% Cl 3s, 41% In 4d"], [25.3, 61.1, 2, "36% C 2s, 28% In 4d"], [30.0, 66.9, 2, "58% O 2s"], [85.7, 89.8, 6, "100% In 4p", "DFT's"], [128.9, 60.5, 2, "100% In 4s", "DFT's"], [279.9, 435.5, 8, "99% C 1s", "DFT's"], [522.5, 793.9, 2, "100% O 1s", "DFT's"]], "BEB_cross_section_Å²": {"10 eV": 0.143, "12 eV": 0.825, "15 eV": 3.11, "20 eV": 7.8, "30 eV": 14.4, "50 eV": 19.9, "70 eV": 21.1, "100 eV": 20.7, "200 eV": 16.6, "500 eV": 9.93, "1000 eV": 6.07}, "its_peak": {"eV": 75, "Å²": 21.2}, "BEB_rate_coefficient_for_Maxwellian_electrons_m³_per_s": {"kT = 2 eV": 5.3e-16, "kT = 3 eV": 4.3e-15, "kT = 5 eV": 2.8e-14, "kT = 10 eV": 1.5e-13}, "agreement": "Its first level, at 8.52 eV, is 2% above ωB97M-V's vertical ionisation energy. Its peak is 14% above that on Hartree–Fock's levels, and its rate at kT = 3 eV is 34% above theirs."}, "in_ωB97M-V": {"dipole_moment_D": 3.83, "mean_polarisability_Å³": 17.1}, "atoms_in_ωB97X-D3(BJ)_Å": "In 0.000 0.000 0.000; Cl -0.861 1.043 -1.919; C 1.515 2.219 3.368; C 1.178 0.912 2.642; C 0.138 0.116 3.438; C 2.447 0.078 2.432; O 0.635 1.298 1.382; H 0.607 2.827 3.492; H 1.945 2.017 4.362; H 2.241 2.800 2.780; H -0.789 0.700 3.539; H 0.506 -0.136 4.446; H -0.100 -0.832 2.923; H 2.927 -0.176 3.390; H 2.206 -0.868 1.916; H 3.168 0.636 1.815", "run_times": ["ωB97X-D3(BJ) relaxations of a neutral species, with its vibrations, and its single points in four functionals and with spin–orbit coupling, and its ions at that structure, its Hartree–Fock orbitals and its dipole in small fields, in PySCF (16 atoms): 1,019 s on 8 vCPUs (AMD EPYC).", "ωB97X-D3(BJ) single points of a neutral and its cation, with the neutral's Hartree–Fock orbitals and G0W0 levels, in PySCF (16 atoms): 222 s on 8 vCPUs (Intel Xeon)."]}